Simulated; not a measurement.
{"formula": "MgNi4O8", "space_group": "R-3m", "property": "effective masses", "method": {"name": "r²SCAN+U without spin–orbit coupling or phonons, as the bare bands' conductivity masses, averaged over each edge's carriers at 300 K", "program": "The DFT code and BoltzTraP2 26.3.1"}, "notes": ["A carrier's mass is the harmonic mean over directions.", "The distance to the next band is the least at one k-point, among the states within 0.1 eV of the edge.", "The moments are held in their order, which a real crystal may have lost at 300 K. Another order, even of nearly the same energy, can halve or double a heavy mass.", "Values are capped at 50 mₑ. A heavier mass is only rough, and the interpolation's noise can make it far too light.", "These masses can depend strongly on the U, and with the same U two codes differed by a quarter in one of our tests. Real carriers in such a crystal may hop as small polarons, which are left out.", "The remaining notes are on the crystal's structure and ground state.", "In our tests on oxides of divalent Mn or Ni, the gap in r²SCAN with a U was mostly too narrow, by up to 1.8 eV.", "r²SCAN+U can choose the wrong magnetic order, or give one to a crystal that really has none."], "caution": "Some of these results are doubtful; see the notes after them.", "values": {"electron_mass_mₑ": 1.5, "electron_masses_by_direction_mₑ": {"in the ab plane": 1.4, "along c": 1.6}, "electron_density_of_states_mass_mₑ": 3.0, "effective_density_of_conduction_states_at_300_K_per_cm3": 1.3e+20, "distance_to_the_next_conduction_band_of_its_spin_eV": 0.06, "hole_mass_mₑ": 9.5, "hole_masses_by_direction_mₑ": {"in the ab plane": 6.5, "along c": "over 50"}, "hole_density_of_states_mass_mₑ": 13, "effective_density_of_valence_states_at_300_K_per_cm3": 1.1e+21, "distance_to_the_next_valence_band_of_its_spin_eV": 0.0}, "structure": {"cell": {"a": 5.657, "c": 14.46}, "sites": [["Mg", "3a", 0, 0, 0], ["Ni", "3b", 0, 0, 0.5], ["Ni", "9e", 0.5, 0, 0], ["O", "6c", 0, 0, 0.2679], ["O", "18h", 0.1535, 0.8465, 0.5972]], "relaxed_in": "r²SCAN+U (U = 2.4 eV on Ni)", "starting_structure": "a calculated one from the Materials Project"}, "ground_state": {"method": "r²SCAN+U", "program": "dft", "energy_above_hull_meV_per_atom": 57, "magnetic_order": "antiferromagnetic"}, "notes_on_the_results": {"notes": ["Holes: 6.54 mₑ in the ab plane and 100 along c, with a harmonic mean of 9.50. Their density-of-states mass, with all bands and valleys, is 12.6 mₑ. Two bands of one spin meet at the edge.", "The gap of these bands, 1.26 eV, is well under HSE06's, 2.43, but HSE06 can overstate the gaps of such compounds, so either may be the nearer.", "The magnetic cell is twice as large as the crystal's primitive cell. That folds the bands, so the next band can be the same one, brought from another wavevector."], "on_the_method": {"known_error": "We have no test on magnets or on bands as narrow as its holes', whose masses depend strongly on the functional and the U, and whose real carriers often hop as small polarons."}}, "run_times": {"this_property": ["r²SCAN+U single point with band energies, 6 runs (26 atoms, 200 k-points, spin-polarised): from 16 s (bands at 32 k-points) to 73 s (bands at 320 k-points) on 16 vCPUs (AMD EPYC), summing to 4.2 min.", "BoltzTraP2, band interpolation and Boltzmann transport (26 atoms, 16 bands, 352 irreducible k-points): 11 s on 4 vCPUs (Intel Xeon).", "Together these used 68 vCPU-minutes."]}}